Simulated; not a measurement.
{"formula": "GdFe2GeP", "space_group": "I4mm", "property": "plasma frequency and Fermi velocity", "method": {"name": "r²SCAN", "program": "The DFT code and BoltzTraP2 26.3.1", "known_error": "In our tests on 28 metals, its plasma frequencies missed the measured ones by 13% in the median and were mostly too high, most of all in the magnets Fe and FeSn, at 1.7 and 2.6 times the measured."}, "notes": ["BoltzTraP2 interpolated the bands from 2730 irreducible k-points. The sums over the Fermi surface are at 300 K, without spin–orbit coupling, averaged over magnetic domains. The plasma frequency is Drude's, unscreened. All electrons are taken to have one mean free path λ, which isn't calculated. Correlations that make electrons heavier are left out.", "These are the figures of the magnetic order that is given, and can change much with that order.", "The remaining notes are on the crystal's structure and ground state.", "r²SCAN puts the magnetic metals Cr, Fe and Co too low in energy beside many of their compounds, so one that has been made can seem unstable, most of all where that element is among its competing phases.", "r²SCAN can give a metal moments that are too large, or that the real one lacks, and can choose the wrong order."], "caution": "The crystal's structure or ground state is in some doubt; see the notes after the results.", "structure": {"cell": {"a": 3.938, "c": 10.166}, "sites": [["Gd", "2a", 0, 0, 0], ["Fe", "4b", 0, 0.5, 0.2373], ["Ge", "2a", 0, 0, 0.3719], ["P", "2a", 0, 0, 0.6239]], "relaxed_in": "r²SCAN", "starting_structure": "a calculated one from the Open Quantum Materials Database"}, "values": {"plasma_frequency_eV": 2.02, "rms_fermi_velocity_1e5_m_per_s": 2.45, "resistivity_times_mean_free_path_1e-16_ohm_m2": 35.0, "lowest_plasma_frequency_eV": 1.69, "highest_plasma_frequency_eV": 2.55, "resistivity_times_mean_free_path_along_best_axis_1e-16_ohm_m2": 25.4, "resistivity_times_mean_free_path_along_worst_axis_1e-16_ohm_m2": 43.2}, "ground_state": {"method": "r²SCAN", "program": "dft", "energy_above_hull_meV_per_atom": 119, "magnetic_order": "antiferromagnetic"}, "notes_on_the_results": {"notes": ["The plasma frequency is 1.69 eV in the ab plane and 2.55 along c, with a root mean square of 2.02. On their own k-mesh, these sums have 0.41 states per eV and atom at the Fermi level.", "The resistivity times λ is 43.2 × 10⁻¹⁶ Ω m² in the ab plane and 25.4 along c, with a harmonic mean of 35.0.", "The remaining notes are on the crystal's structure and ground state.", "In its magnetic order, a distortion strains the crystal by up to 1.5% and shifts atoms by up to 0.01 Å, which is averaged out in the structure that is given."]}, "run_times": {"this_property": ["r²SCAN single point with band energies, 11 runs (10 atoms, 600 k-points, spin-polarised): from 49 s (bands at 144 k-points) to 2.1 min (bands at 682 k-points) on 16 vCPUs (Intel Xeon), summing to 16 min.", "BoltzTraP2, band interpolation and Boltzmann transport, 4 runs (10 atoms, 10 bands): from 4 s (144 irreducible k-points) to 58 s (2,730 irreducible k-points) on 4 vCPUs (AMD EPYC), summing to 76 s.", "Together these used 4.4 vCPU-hours."]}}